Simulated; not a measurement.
{"formula": "Hg3TeS2F6", "space_group": "P-3m1", "property": "effective masses", "method": {"name": "r²SCAN+rVV10 without spin–orbit coupling or phonons, as the bare bands' conductivity masses, averaged over each edge's carriers at 300 K", "program": "The DFT code and BoltzTraP2 26.3.1", "known_error": "In our tests against HSE06 with spin–orbit coupling, r²SCAN's mean masses were 8% off for the electrons of 12 semiconductors and 13% off for the holes of nine, which were mostly too light."}, "notes": ["A carrier's mass is the harmonic mean over directions.", "The distance to the next band is the least at one k-point, among the states within 0.1 eV of the edge.", "Coordinates of k are in the reciprocal axes of the conventional cell.", "The remaining notes are on the crystal's structure and ground state.", "The gap of a halide in r²SCAN+rVV10 is typically 25 to 35% too narrow, by our tests."], "caution": "Some of these results are doubtful; see the notes after them.", "structure": {"cell": {"a": 7.769, "c": 4.638}, "sites": [["Hg", "3e", 0.5, 0, 0], ["Te", "1b", 0, 0, 0.5], ["S", "2d", "1/3", "2/3", 0.1677], ["F", "6i", 0.1287, 0.8713, 0.2564]], "relaxed_in": "r²SCAN+rVV10", "starting_structure": "a calculated one, made by putting other elements into a structure from the Materials Project or the Crystallography Open Database and relaxing it with the learned potential PET-OMat"}, "values": {"electron_mass_mₑ": 1.6, "electron_masses_by_direction_mₑ": {"in the ab plane": 1.6, "along c": 1.8}, "electron_density_of_states_mass_mₑ": 4.0, "effective_density_of_conduction_states_at_300_K_per_cm3": 2e+20, "conduction_bottom_at": "near k = (0.02, 0.18, 0.02)", "distance_to_the_next_conduction_band_eV": 1.47, "hole_mass_mₑ": 1.7, "hole_masses_by_direction_mₑ": {"in the ab plane": 1.3, "along c": 4.8}, "hole_density_of_states_mass_mₑ": 2.6, "effective_density_of_valence_states_at_300_K_per_cm3": 1.1e+20, "valence_top_at": "H", "distance_to_the_next_valence_band_eV": 1.88}, "ground_state": {"method": "r²SCAN+rVV10", "program": "dft", "energy_above_hull_meV_per_atom": 98, "magnetic_order": "none"}, "notes_on_the_results": {"notes": ["HSE06 puts the conduction bottom at Γ, so the electrons' masses may differ from these."]}, "run_times": {"this_property": ["r²SCAN+rVV10 single point with band energies, 2 runs (12 atoms, 36 k-points): 9 s (bands at 1 k-point) and 14 s (bands at 31 k-points) on 4 vCPUs (Intel Xeon).", "r²SCAN+rVV10 single point with band energies, 4 runs (12 atoms, 36 k-points): from 10 s (bands at 208 k-points) to 20 s (bands at 320 k-points) on 16 vCPUs, summing to 63 s.", "BoltzTraP2, band interpolation and Boltzmann transport (12 atoms, 2 bands, 458 irreducible k-points): 4 s on 4 vCPUs (AMD EPYC).", "Together these used 19 vCPU-minutes."]}}